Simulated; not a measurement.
{"formula": "UGe3S6", "space_group": "P2_1/m", "property": "magnetic ground state among collinear orders", "method": {"name": "r²SCAN+rVV10", "program": "dft", "known_error": "On compounds of Ce, Yb and the actinides in our tests, it told rightly whether a magnet has a net moment or is an antiferromagnet in 29 of 41, and gave moments to 30 of 43 that have no magnetic order. Its competing phases and elements may have used any of our builds. Put on one zero, their energies agreed within 0.13 meV per atom in nine of ten, but about one magnetic run in fifty ended in another state."}, "notes": ["The moments are spins alone, and a site's is that within a sphere whose radius is about 0.4 of its atom's shortest bond.", "A label such as S2 counts that element's sites, in the structure's order.", "A partly filled 5f shell has several states in r²SCAN, and a calculation can end in one that is up to 0.1 eV per atom above the lowest, with another gap and another ranking of the magnetic orders.", "The moments on uranium are the spins alone, without the orbital moment, which opposes the spin and is usually as large or larger. The real moments on uranium, and their order, may be quite different, or they may vanish.", "r²SCAN puts the filled 5f levels of uranium too high and the empty ones too low, so the real gap may be much wider than r²SCAN's."], "caution": "Some of these results are doubtful; see the notes after them.", "values": {"magnetic_order": "ferromagnetic", "kind_of_order_is_decided_in_this_method": false, "net_moment_μB_per_formula_unit": 2.0, "magnetisation_T": 0.1, "site_moments_μB": {"U": 1.9, "S2": -0.07, "S6": -0.04}, "list_of_orders": [{"order": "spins opposed in none of the U–U pairs at 3.70 Å, all at 4.34 Å and none at 7.91 Å", "energy_meV_per_magnetic_atom": -52}, {"order": "spins opposed in none of the U–U pairs at 3.70 Å, all at 4.34 Å and all at 7.91 Å", "energy_meV_per_magnetic_atom": -52}, {"order": "spins opposed in half of the U–U pairs at 3.70 Å, 1/4 at 4.34 Å and 3/4 at 7.91 Å", "energy_meV_per_magnetic_atom": -51}, {"order": "spins opposed in half of the U–U pairs at 3.70 Å, 3/4 at 4.34 Å and 3/4 at 7.91 Å", "energy_meV_per_magnetic_atom": -46}, {"order": "spins opposed in all of the U–U pairs at 3.70 Å, half at 4.34 Å and half at 7.91 Å", "energy_meV_per_magnetic_atom": -42}, {"order": "parallel spins", "energy_meV_per_magnetic_atom": 0}]}, "structure": {"cell": {"a": 11.495, "b": 3.7, "c": 11.591, "beta": 110.57}, "sites": [["U", "2e", 0.0171, 0.25, 0.1744], ["Ge", "2e", 0.2051, 0.25, 0.6997], ["Ge", "2e", 0.5761, 0.25, 0.4522], ["Ge", "2e", 0.6684, 0.25, 0.8605], ["S", "2e", 0.0023, 0.25, 0.6428], ["S", "2e", 0.1204, 0.25, 0.9862], ["S", "2e", 0.2778, 0.25, 0.543], ["S", "2e", 0.4712, 0.25, 0.2419], ["S", "2e", 0.7406, 0.25, 0.175], ["S", "2e", 0.7932, 0.25, 0.7392]], "relaxed_in": "r²SCAN+rVV10", "starting_structure": "a calculated one from the Alexandria database"}, "ground_state": {"method": "r²SCAN+rVV10", "program": "dft", "energy_above_hull_meV_per_atom": 65}, "notes_on_the_results": {"notes": ["By their coarse meshes of k-points, the list's energies can be several meV off.", "The magnetic order is undecided, since the states that were compared may fill their orbitals differently. The values are for the one that ends lowest.", "This is the lowest state found from 12 collinear starts. The list's distances and energies, per U, are from rougher runs with fewer k-points, on the structure relaxed from parallel spins. With the two compared states relaxed and with the full k-points, the best other state lies 85 meV per U higher. The list leaves out further states, from −0.1 up.", "The rougher runs and the final ones disagree by far more than their k-points explain, so they probably reached different fillings of the orbitals. So the differences from parallel spins in the list aren't couplings of the spins, and the order is in doubt.", "Its bands and formation energy have no values with spin–orbit coupling, since the further runs for that didn't find the crystal's gap again, even without the coupling.", "The sizes of their spin moments in μB with the coupling, and in brackets without it, are: U 1.76 (1.90), net 1.89 (2.00) per formula unit."]}}